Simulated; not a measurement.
{"formula": "CrTa2F12", "space_group": "P-1", "property": "effective masses", "method": {"name": "r²SCAN+U+rVV10 without spin–orbit coupling or phonons, as the bare bands' conductivity masses, averaged over each edge's carriers at 300 K", "program": "The DFT code and BoltzTraP2 26.3.1"}, "notes": ["A carrier's mass is the harmonic mean over directions.", "The distance to the next band is the least at one k-point, among the states within 0.1 eV of the edge.", "A density-of-states mass is that of one band with both spins which would hold as many carriers.", "Spin–orbit coupling on its heavy atoms can change the masses markedly.", "The moments are held in their order, which a real crystal may have lost at 300 K. Another order, even of nearly the same energy, can halve or double a heavy mass.", "Values are capped at 50 mₑ. A heavier mass is only rough, and the interpolation's noise can make it far too light.", "These masses can depend strongly on the U, and with the same U two codes differed by a quarter in one of our tests. Real carriers in such a crystal may hop as small polarons, which are left out.", "Coordinates of k are in the reciprocal axes of the conventional cell.", "The remaining notes are on the crystal's structure and ground state.", "In our tests on five chlorides and bromides, the gap in r²SCAN with a U was up to 1.5 eV too narrow. We have tested no fluoride, whose gap may be several eV too narrow.", "r²SCAN+U+rVV10 can choose the wrong magnetic order, or give one to a crystal that really has none."], "caution": "Some of these results are doubtful; see the notes after them.", "values": {"electron_mass_mₑ": 18, "electron_masses_by_direction_mₑ": {"at 10° from [01−1]": 9.6, "at 21° from [011]": 20, "at 8° from the normal to the bc plane": "over 50"}, "electron_mass_within_layers_mₑ": 26, "electron_density_of_states_mass_mₑ": 12, "effective_density_of_conduction_states_at_300_K_per_cm3": 1e+21, "conduction_bottom_at": "near k = (0.46, 0.25, −0.04)", "distance_to_the_next_conduction_band_of_its_spin_eV": 0.15, "distance_to_the_conduction_bottom_of_the_other_spin_eV": 0.2, "hole_mass_mₑ": "over 50", "hole_masses_by_direction_mₑ": {"at 2° from a": 27, "at 9° from the normal to the ac plane": "over 50", "at 6° from the normal to the ab plane": "over 50"}, "hole_mass_within_layers_mₑ": "over 50", "hole_density_of_states_mass_mₑ": 18, "effective_density_of_valence_states_at_300_K_per_cm3": 2e+21, "valence_top_at": "zone-boundary point k = (0.5, 0, 0)", "distance_to_the_next_valence_band_of_its_spin_eV": 1.05, "distance_to_the_valence_top_of_the_other_spin_eV": "over 3"}, "structure": {"cell": {"a": 4.976, "b": 5.408, "c": 8.774, "alpha": 75.84, "beta": 87.84, "gamma": 63.07}, "sites": [["Cr", "1a", 0, 0, 0], ["Ta", "2i", 0.2239, 0.5175, 0.7232], ["F", "2i", 0.1891, 0.2595, 0.9237], ["F", "2i", 0.191, 0.2542, 0.2793], ["F", "2i", 0.1922, 0.2688, 0.6215], ["F", "2i", 0.2532, 0.7405, 0.8675], ["F", "2i", 0.2884, 0.746, 0.5475], ["F", "2i", 0.3514, 0.7116, 0.2144]], "relaxed_in": "r²SCAN+U+rVV10 (U = 1 eV on Cr)", "starting_structure": "a guess, made by putting other elements into another crystal's structure, and relaxing or resizing it with learned potentials"}, "ground_state": {"method": "r²SCAN+U+rVV10", "program": "dft", "energy_above_hull_meV_per_atom": 0, "magnetic_order": "ferromagnetic", "kind_of_order_is_decided_in_this_method": false}, "notes_on_the_results": {"notes": ["Electrons, whose edge lies at a point near k = (0.46, 0.25, −0.04): 9.60 mₑ at 10° from [01−1], 20.1 at 21° from [011] and 94 at 8° from the normal to the bc plane, with a harmonic mean of 18.2. Within the layers the mass runs from 16.1 mₑ at 8° from b to 73 at 10° from the normal to the bc plane, with a harmonic mean of 26.4, or 24.4 with the heavier counted as 50. Their density-of-states mass, that of one band with both spins which would hold as many carriers as all their valleys do, is 11.7 mₑ. At the edge's own wavevector, the next band of its spin lies 0.38 eV higher. Among the states within 0.1 eV of the edge, that vertical distance falls to about 0.15 eV. The other spin's edge lies about 0.20 eV higher.", "The valence band comes within 0.02 eV of its top at a point near k = (0.46, 0.25, −0.04) too.", "Holes, whose edge lies at the zone-boundary point k = (0.5, 0, 0): 27.4 mₑ at 2° from a, 610 at 9° from the normal to the ac plane and 3000 at 6° from the normal to the ab plane, with a harmonic mean of 78. Within the layers the mass runs from 27.4 mₑ at 2° from a to 610 at 15° from the normal to the ac plane, with a harmonic mean of 52, or 35.4 with the heavier counted as 50. Their band comes within 0.02 eV of that edge at a point near k = (0.46, 0.25, −0.04), where the gap counts as direct. Their density-of-states mass, that of one band with both spins which would hold as many carriers as all their valleys do, is 18.5 mₑ. At the edge's own wavevector, the next band of its spin lies 1.10 eV lower. Among the states within 0.1 eV of the edge, that vertical distance falls to about 1.05 eV. The other spin's edge lies about 4.90 eV lower.", "The gap of these bands, 1.91 eV, is well under HSE06's, 3.55, but HSE06 can overstate the gaps of such compounds, so either may be the nearer.", "The remaining notes are on the crystal's structure and ground state.", "The lowest calculated mixture of competing phases rests on the fitted energy of Cr, with which that metal's compounds are usually off by 0.1 eV for each of its atoms, and seldom by over 0.3. Alloys and other metal-rich compounds of Cr are left out in r²SCAN+U+rVV10, and one of them might lower the mixture.", "The magnetic order is undecided, since the lowest states are too close to rank with confidence."], "on_the_method": {"known_error": "We have no test on magnets or on bands as narrow as its electrons' and holes', whose masses depend strongly on the functional and the U, and whose real carriers often hop as small polarons."}}, "run_times": {"this_property": ["r²SCAN+U+rVV10 single point with band energies, 5 runs (15 atoms, 216 k-points, spin-polarised): from 18 s (bands at 2 k-points) to 44 s (bands at 307 k-points) on 16 vCPUs (AMD EPYC), summing to 2.7 min.", "BoltzTraP2, band interpolation and Boltzmann transport (15 atoms, 11 bands, 413 irreducible k-points): 8 s on 4 vCPUs (Intel Xeon).", "Together these used 44 vCPU-minutes."]}}